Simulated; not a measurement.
{"film": "amorphous In–Ga–Zn oxide (In:Ga:Zn = 3:1:1)", "defect": "one added H", "series": "Added H atoms in amorphous In–Ga–Zn oxide (In:Ga:Zn = 3:1:1), from site to site", "method": "Plane-wave PAW DFT in our DFT code, at the one k-point (¼, ¼, ¼) and at the film's own fixed lattice. r²SCAN found the structures, with the middle of a smooth cutoff at 330 eV in the searches and then at 540 eV. HSE06, DD-PBE0 and HISS are single points at those structures, at 510 eV. DD-PBE0 has 1/ε∞ = 0.26 of exact exchange, by the film's calculated ε∞, and HISS is a double range-separated hybrid. An even number of electrons was relaxed without spin, and then tested for a lower magnetic state in r²SCAN, but in the hybrids only at saddles with a narrow gap. \"HSE06, relaxed\" is no single point, but has each structure converged again in HSE06. At each charge DFT relaxed starting structures about the site, and for a full shell that stayed there a learned potential proposed more. The lowest form at the site was taken, which needn't be the lowest in the cell. Where hops were searched, it then settled, step by step, into any lower minimum that it reaches with its electrons kept, either over less than 0.2 eV or, if that minimum is no hop away, by a way no higher than its lowest hop. Values are for the settled form unless they say otherwise. H was searched throughout one sphere, of radius 3.5 Å about an O, so its forms lie at different places. At +1 it's a hydroxyl. At −1 it was searched as H⁻ on metal, and separately as a hydroxyl beside two electrons that metals trap within 4.2 Å of the H, and a level takes the lower of those in each method unless it says otherwise. That second search mostly began by drawing two metals together as the O between them made way. It had no learned potential, hops or settling, so how fast its form arises is unknown, and charge 0 wasn't started from it. A formation energy has the Fermi level at the conduction edge, counts O from ½O₂ and H from ½H₂ at rest, and has Kumagai and Oba's correction for a charge's images. A level (q/q′) is the Fermi level at which those charges tie. Levels are counted from the same method's conduction edge in the perfect cell, with its atoms at rest, so a negative one is in the gap and a positive one in the band. That edge is at Γ, from a 2×2×2 mesh. Electrons that spread over more than a quarter of the atoms are the band's, and give no value. Atoms' shares and charges, lengths and harmonic wavenumbers are r²SCAN's. A free energy adds the ideal gas and three modes for each atom that comes or goes, and no other change in the film's vibrations or edges. To see whether the glass itself had relaxed, each full shell's form was undone, with any missing O put back in the best of up to 25 holes. A form one hop away wasn't, and may include such a gain. It's the end of one of the lowest few hops, and others may end lower. In, Ga and Zn count as bonded to O within 2.65, 2.35 and 2.5 Å, and to H within 2.45, 2.2 and 2.25. A bond to O is broken or made if it passes that by 0.15 Å on both sides. Coordinates are in Å from the O, the vacant site, the H or the middle of two H.", "film's_making": "The film is modelled by 8 cubic, periodic and stoichiometric cells of 168 atoms, with no surface and no hydrogen of their own. A learned potential cooled each from a melt, at 10 K/ps from 1,900 to 700 K, at no pressure. r²SCAN relaxed the cells to zero pressure, though a cube keeps a shear stress of about 1 GPa, and aged them: it put a vacancy (neutral, and +2) or a proton at each O, or a hydride beside each metal atom, relaxed, undid that and relaxed again, and kept any form that was over 0.04 eV lower with no O–O or metal–metal bond. A wider search can still find lower ones. A sputtered or ALD film isn't made so, and its structure may differ.", "known_errors": "At 34 sites r²SCAN's search was repeated with twice the effort and another seed. Of their 60 forms, 49 kept their energy within 0.05 eV. Seven came out lower, by up to 0.4 eV (about 30% of r²SCAN's gap), and four higher, by up to 0.75. Forms in five compositions were relaxed again in cells eight times as large, in r²SCAN at the lower cutoff and with no new search. Some bare vacancies then gave their electrons to the band, and fell by 0.4 to 1.5 eV (30% of r²SCAN's gap or more), so the small cell can hold forms that a film wouldn't. They were all three neutral ones whose filled level lay within 0.3 eV of the conduction edge, three of 13 from there to 0.7, and seven of nine at +1 within 0.6, but none of 13 deeper forms. With electrons kept at the defect, 39 levels moved by 0.05 eV (root mean square; 4% of that gap), and 81 formation energies by 0.06, but 20 others, in which more than five atoms move over 0.5 Å, by 0.18 (15%). At the same structures, 16 r²SCAN levels differed in VASP by 0.04 eV, and 40 formation energies by 0.07 (root mean squares; 3 and 5% of the gap). From each method's conduction edge, 29 levels lay on average 0.57 eV higher in r²SCAN than in the RPA with G₀W₀'s edge, and 0.40 higher in HSE06 (19 and 14% of G₀W₀'s gap). DD-PBE0's and HISS's differed from the RPA's by 2 and 5% of it (root mean squares), though their gaps are 17% wider. Those tests were made before the hydroxyl was searched at −1. With about twice the starts its energy stayed within 0.05 eV at 17 of 24 sites, fell at six, by up to 0.3 eV (about 25% of r²SCAN's gap), and rose at one, by 0.4. A site then also starts from the whole cell's other minima, which lowered about one in eight, by a median of 0.3 eV and up to 1.2. Others may be missed by as much. In cells eight times as large, 20 forms with two electrons trapped beside one H were relaxed again too. Five of the nine whose filled level lay over r²SCAN's conduction edge or within 0.3 eV of it gave them to the band, but none of 11 deeper ones. With their electrons kept, their levels moved by 0.05 eV (root mean square; 3% of r²SCAN's gap). With the hydroxyl, 13 r²SCAN levels differed in VASP by 0.02 eV (2% of the gap), and 11 lay on average 0.57 eV over the RPA's, HSE06's 0.36 over, DD-PBE0's 0.04 under and HISS's 0.06 over (19, 12, 1 and 2% of G₀W₀'s gap). The correction for images puts its whole charge at the H, which by a model of two point charges lowers its level by about 0.02 eV.", "lab_check": "We found no measured thermodynamic level or formation energy of this defect in an amorphous film, so those and their trends with composition are unchecked. r²SCAN and HSE06 make H a shallow donor in crystalline ZnO, In₂O₃ and β-Ga₂O₃, as H or muonium is observed to be, while DD-PBE0 and HISS put its (+1/−1) level 0.3 eV under β-Ga₂O₃'s conduction edge. In dense amorphous InGaZnO₄ each method makes the lowest H⁺ stabler than the lowest H⁻ up to the conduction edge, in all eight cells, and in HSE06 no neutral atom was stable at any of 58 sites, as measured carriers and muons imply. A hydroxyl beside two trapped electrons, which was searched after that check, is stabler than the cell's lowest H⁺ at the edge in one of them in DD-PBE0 and HISS, and in none in r²SCAN or HSE06. With no bar set, H⁻'s filled level there (at the 50 or so sites where it stood out from the valence band) was on average 27% shallower in HSE06 than a measured state that grows with H but may be OH's, and 3 to 6% deeper in HISS and DD-PBE0. Five of hydrogen's harmonic wavenumbers in crystalline ZnO and In₂O₃ were 5.3% from measured ones in r²SCAN (root mean square, with the stretches' anharmonicity taken out), which just misses our bar of 5%. HSE06's gap of amorphous InGaZnO₄ is 21% under measured ones, and DD-PBE0's and HISS's are 8 to 9% over.", "cell": {"atoms": "In42 Ga14 Zn14 O98", "side_Å": 12.91, "film's_density_g/cm³": 6.27}, "site": "cell 7, site 115, an O that was chosen at random, apart from its cell's others", "cell's_gap_eV": {"r²SCAN": 1.14, "HSE06": 2.19, "DD-PBE0": 2.97, "HISS": 3.07, "HSE06, relaxed": 2.24}, "calculated_static_permittivity_in_the_correction": 13.9, "charges": [{"charge": "+1", "starting_structures": "53, of which 14 went to another place or bonding", "hydrogen_is": "a hydroxyl", "hydrogen": [{"nearest_O_Å": 0.972, "next_O_Å": 2.32, "between_those_O_Å": 2.85, "nearest_O's_metals": "In at 2.21 Å (6 O), In at 2.23 Å (6 O), In at 2.29 Å (6 O)", "Bader_charge_e": 0.58}], "from_the_chosen_site_Å": 2.21, "film's_change": {"furthest_move": "O by 0.94 Å", "move_over_0.5_Å": "6 O, 2 In and 1 Zn", "bonds_broken": "2 In–O and 3 Zn–O", "bonds_made": "3 In–O, 1 Ga–O and 2 Zn–O"}, "atoms_within_3.5_Å_xyz": "H 0.00 0.00 0.00; O 0.58 0.50 0.59; O -1.27 1.36 -1.39; O -1.59 -1.61 -0.68; O 1.20 -0.96 -1.91; In 2.40 0.59 -0.70; In -0.58 0.44 2.48; In -0.21 2.58 0.03; Ga -2.10 -0.22 -1.73; O -1.66 1.86 1.35; In 0.35 -2.62 -1.01; O 0.42 -2.85 0.98; O 1.31 2.30 -1.52; O 2.98 -0.95 0.56; Zn 1.86 -1.90 1.84; In 0.05 1.30 -3.07; O 0.86 -0.93 3.23; O -1.89 -1.30 2.64", "H's_wavenumbers_cm⁻¹": [3638, 948, 696], "formation_energy_eV": {"r²SCAN": -0.94, "HSE06": -0.88, "DD-PBE0": -0.55, "HISS": -0.62, "HSE06, relaxed": -0.84}, "of_which_the_images'_correction_in_r²SCAN_eV": 0.07}, {"charge": "0", "searched_without": "any start from the hydroxyl beside trapped electrons, which with one electron may be a form too, and the lowest", "starting_structures": "2, of which 1 trapped their charge elsewhere in the film and 1 gave electrons to the conduction band", "no_form": "r²SCAN found none here, and the hybrids weren't tried."}, {"charge": "−1", "searched_as": "H⁻ on metal", "starting_structures": "45, of which 8 went to another place or bonding and 11 gave electrons to the conduction band", "hydrogen_is": "H on metal", "hydrogen": [{"nearest_O_Å": 2.539, "its_metals": "Ga at 1.63 Å (4 O), In at 1.97 Å (5 O)", "Bader_charge_e": -0.46}], "from_the_chosen_site_Å": 2.81, "film's_change": {"furthest_move": "O by 1.88 Å", "move_over_0.5_Å": "2 O and 1 In", "bonds_broken": "2 In–O and 1 Zn–O", "bonds_made": "3 In–O and 1 Zn–O"}, "atoms_within_3.5_Å_xyz": "H 0.00 0.00 0.00; Ga -1.23 0.94 -0.51; In 1.45 -0.69 1.14; O -2.14 -1.15 -0.75; O 0.01 2.50 -0.48; O 2.59 -0.02 -0.46; O 0.08 -2.44 1.25; In 1.70 1.64 -1.42; O 0.67 0.25 -2.69; O 0.17 -0.15 2.80; O -2.23 1.49 0.93; Ga -1.37 1.03 2.53; O -1.89 1.10 -2.23; In -1.08 -3.05 -0.50; Ga -0.06 -1.36 -3.06", "H's_wavenumbers_cm⁻¹": [1779, 799, 667], "highest_filled_Kohn–Sham_level_with_over_8%_on_H,_where_near_or_over_the_valence_edge_eV": {"HISS": -3.08}, "formation_energy_eV": {"r²SCAN": 1.49, "HSE06": 1.45, "DD-PBE0": 1.11, "HISS": 1.14}, "of_which_the_images'_correction_in_r²SCAN_eV": 0.09, "a_lower_form_one_hop_away": {"hop": "H moves among the metals", "barrier_in_r²SCAN_eV": 1.7, "formation_energy_eV": {"r²SCAN": 1.06, "HSE06": 0.89, "DD-PBE0": 0.54, "HISS": 0.44, "HSE06, relaxed": 0.87}}, "to_add_for_a_free_energy_eV": {"for its H, against 0.05 bar of H₂": {"100 °C": 0.32}}}, {"charge": "−1", "searched_as": "a hydroxyl beside two trapped electrons", "starting_structures": "95, of which 48 gave electrons to the conduction band and 18 went to another place or bonding. The structure given was relaxed from a minimum of another search in this cell", "hydrogen_is": "a hydroxyl", "hydrogen": [{"nearest_O_Å": 0.972, "next_O_Å": 2.26, "between_those_O_Å": 2.9, "nearest_O's_metals": "In at 2.23 Å (6 O), In at 2.31 Å (5 O), In at 2.33 Å (6 O)", "Bader_charge_e": 0.57}], "trapped_electrons": {"of_the_highest_filled_level": "In with 4 O has 17% (and gains 0.59 e), In with 5 O has 15% (and gains 0.44 e)", "closest_of_those_metals": "In–In at 2.79 Å, against 3.12 in the perfect film"}, "from_the_chosen_site_Å": 2.36, "film's_change": {"furthest_move": "O by 1.43 Å", "move_over_0.5_Å": "8 O, 1 Zn and 2 In", "bonds_broken": "3 In–O and 3 Zn–O", "bonds_made": "4 In–O, 1 Ga–O and 3 Zn–O"}, "atoms_within_3.5_Å_xyz": "H 0.00 0.00 0.00; O 0.49 0.49 0.69; O 1.01 -0.91 -1.80; O -1.45 1.33 -1.28; In 2.44 0.60 -0.56; In -0.37 2.58 0.11; In -0.81 0.44 2.49; O -1.96 -1.77 -0.79; In 0.54 -2.67 -0.81; Ga -2.31 -0.23 -1.66; O 1.15 2.27 -1.41; O -1.87 1.86 1.38; O -0.12 -2.79 1.09; Zn 1.49 -2.04 1.96; In -0.10 1.28 -2.94; O 0.60 -0.93 3.28", "H's_wavenumbers_cm⁻¹": [3645, 884, 721], "trapped_electrons'_Kohn–Sham_level_eV": {"r²SCAN": 0.02, "HSE06": -0.47, "DD-PBE0": -1.18, "HISS": -0.92, "HSE06, relaxed": -0.7}, "formation_energy_eV": {"r²SCAN": 0.95, "HSE06": 0.78, "DD-PBE0": 0.46, "HISS": 0.54, "HSE06, relaxed": 0.71}, "of_which_the_images'_correction_in_r²SCAN_eV": 0.08, "relaxed_at_+1,_in_r²SCAN_at_the_lower_cutoff": {"over_the_form_given_at_+1_eV": 0.0, "film's_furthest_atom_from_its_first_place_Å": 0.94}}], "level_(+1/−1)_from_the_conduction_edge_eV": {"r²SCAN": 0.94, "HSE06": 0.83, "DD-PBE0": 0.5, "HISS": 0.58, "HSE06, relaxed": 0.78}, "that_level_with_each_form_at_−1_eV": {"searched as H⁻ on metal": {"r²SCAN": 1.22, "HSE06": 1.17, "DD-PBE0": 0.83, "HISS": 0.88}, "searched as a hydroxyl beside two trapped electrons": {"r²SCAN": 0.94, "HSE06": 0.83, "DD-PBE0": 0.5, "HISS": 0.58, "HSE06, relaxed": 0.78}}, "that_level_with_the_lower_forms_one_hop_away_eV": {"r²SCAN": 0.94, "HSE06": 0.83, "DD-PBE0": 0.5, "HISS": 0.53, "HSE06, relaxed": 0.78}, "stable_charge_at_the_conduction_edge,_before_any_hop": {"r²SCAN": "+1", "HSE06": "+1", "DD-PBE0": "+1", "HISS": "+1", "HSE06, relaxed": "+1"}, "those_methods_agree_on_it": true, "notes": ["At charge +1, the film doesn't go back once the defect is undone, but in r²SCAN stays 0.06 eV over where it began.", "In the first form at −1, relaxing in HSE06 led to another structure, with a move of 0.6 Å, so that has no value.", "In the first form at −1, the film doesn't go back once the defect is undone, but in r²SCAN stays 0.08 eV over where it began.", "In the second form at −1, in r²SCAN, the highest filled level lies over the conduction edge or within 0.3 eV of it, so in a larger cell the band may take its electrons.", "In the second form at −1, the film doesn't go back once the defect is undone, but in r²SCAN stays 0.06 eV over where it began."], "note_on_the_runs": "A run of rough relaxations has up to four, with the time of all and the steps of the longest.", "run_times": ["rough r²SCAN relaxations of a search, in our DFT code, 31 runs (168 to 169 atoms): 50 to 606 s each on 8 vCPUs (AMD EPYC, Intel Xeon).", "relaxations with a learned potential, and not DFT, 2 runs (169 atoms): 7 to 9 s each on one shared H100.", "rough r²SCAN relaxations of a search, in our DFT code, 30 runs (168 to 169 atoms): 129 to 2,072 s each on 4 vCPUs (AMD EPYC, AMD EPYC 9755, Intel Xeon).", "r²SCAN relaxation and single point, in our DFT code, 6 runs (168 to 169 atoms): 236 to 375 s each on 8 vCPUs (AMD EPYC, AMD EPYC 9755).", "single points in HSE06, DD-PBE0, HISS, with the search for lower states, in our DFT code, 2 runs (168 to 169 atoms): 40 to 53 s each on one H200.", "HSE06 relaxation and single point, in our DFT code, 2 runs (168 to 169 atoms): 27 to 31 s each on one H200.", "r²SCAN force constants by finite differences, in our DFT code, 3 runs (169 atoms): 314 to 574 s each on 8 vCPUs (AMD EPYC, AMD EPYC 9755, Intel Xeon).", "single points in HSE06, DD-PBE0, HISS, with the search for lower states, in our DFT code, 2 runs (169 atoms): 39 to 53 s each on one H100.", "HSE06 relaxation and single point, in our DFT code, 2 runs (169 atoms): 26 to 29 s each on one H100.", "the molecule H₂ in each method, in our DFT code (2 atoms): 46 s on one H200.", "r²SCAN relaxation and single point, in our DFT code (168 atoms): 13 s on one H200.", "single points in r²SCAN, HSE06, DD-PBE0, HISS, with the search for lower states, in our DFT code (168 atoms): 127 s on one H200.", "single points in HSE06, with the search for lower states, in our DFT code (168 atoms): 43 s on one H200."]}